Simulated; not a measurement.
{"film": "amorphous InGaZnO₄ of low density (5.53 g/cm³)", "defect": "one H in an oxygen vacancy", "method": "Plane-wave PAW DFT in VASP 6.6.1, with the potentials In_d, Ga_d_GW, Zn, O and H, at 450 eV, in a periodic amorphous cell of about 72 metal atoms, made self-consistent at the one k-point (¼, ¼, ¼). Each run begins with a rough one in PBEsol, which in a charged cell gives a BRMIX warning, as it starts from neutral atoms. Every run is a single point at a structure that r²SCAN relaxed in our DFT code, in a cell that a learned potential had quenched. A defect's structure is a minimum from a search about one site. It needn't be the lowest there, nor its charge the stable one. The cell has one defect for about 100 O, and a uniform background cancels any charge. Its O are matched to the perfect film's by the least movement, which also names any vacant site, and a distance from the defect is from the nearest of that site and its H. r²SCAN and LAK are meta-GGAs, and HSE06 is a screened hybrid. A quadrupole coupling, as NMR sees it, is C_Q = eQV_zz/h, where V_zz is the largest principal value in size of the electric field gradient at the nucleus, with the atoms at rest and no spin. η is that tensor's asymmetry, from 0 to 1, and near 1 the sign of C_Q means little. Q is 2.85783 for ²H, −25.58 for ¹⁷O, 772 for ¹¹⁵In, 107 for ⁷¹Ga and 122 for ⁶⁷Zn, in mb (Pyykkö, Mol. Phys. 116, 1328, 2018), the last good to 8%. The cores are frozen, so their polarisation is left out. The atoms described are any H, any hydroxyl's O, the nearest metal to any H on metal and, where electrons are trapped, the nearby metal or pair of metals whose spheres gain most s electrons in r²SCAN. Beside an H, those must also match the metals that hold the electrons in our DFT code. If that leaves no O or no metal, the most changed one is added, which is that within 4 Å whose 1s level the defect moves most, up or down. In, Ga and Zn count as bonded to O within 2.65, 2.35 and 2.5 Å, and to H within 2.45, 2.2 and 2.25, and H to O within 1.3.", "film's_making": "The film is modelled by 8 cubic, periodic and stoichiometric cells of 168 atoms, with no surface and no hydrogen of their own. A learned potential cooled each from a melt, at 10 K/ps from 1,900 to 700 K, in a swollen box that it then released, which left it less dense, with wider voids. r²SCAN relaxed the cells to zero pressure, though a cube keeps a shear stress of about 1 GPa, and aged them: it put a vacancy (neutral, and +2) or a proton at each O, or a hydride beside each metal atom, relaxed, undid that and relaxed again, and kept any form that was over 0.04 eV lower with no O–O or metal–metal bond. A wider search can still find lower ones. A sputtered or ALD film isn't made so, and its structure may differ.", "known_errors": "Against PySCF's r²SCAN with all electrons in 11 small molecules, the gradients at In, Ga and Zn were on average 10 to 12% too small with the usual potentials, and 2 to 4% with semicore ones, which free the next s and p shells. With either they were about 4% too small at O, and 3% too large at H. In four cells of amorphous InGaZnO₄, semicore potentials raised In's by 10%, Ga's by 9% and Zn's by 4%. No value here is corrected for that. In five defects' cells with the usual potentials, a cutoff of 600 eV or four k-points moved an element's in r²SCAN by under 1% on average. No larger cell was tried, and no second code has repeated a film.", "lab_check": "Against seven measured couplings of Zn, Ga and O in crystalline oxides and hydroxides, r²SCAN's median miss was 20%, which misses our bar of 15%, LAK's 20% and HSE06's 18%. r²SCAN's were 20 to 26% too small at three Ga, 43% at the one Zn, and up to 17% too large at three O. With semicore potentials, which we tried afterwards, its median miss was 18%. We found none at In or H, or in a film.", "series": "Quadrupole couplings: single H atoms in oxygen vacancies in amorphous InGaZnO₄ of low density (5.53 g/cm³)", "cell": {"name": "cell 7, site 152", "atoms_with_no_defect": "In24 Ga24 Zn24 O96", "side_Å": 13.14, "film's_density_g/cm³": 5.53}, "charge": "−1", "hydrogen_is": "H on metal", "metals_about_the_vacant_site_in_the_perfect_film": "InGaZn2", "atoms_within_4_Å_of_the_defect_or_described_below,_by_their_numbers_in_this_cell,_xyz_in_Å": "the vacant site: 0.26 1.33 -0.04; H 167: 0.00 0.00 0.00; Zn 50: 0.74 0.32 1.45; Ga 40: -0.55 0.42 -1.56; In 12: 1.10 3.48 -0.01; O 104: -0.45 1.84 2.17; Zn 55: -1.68 2.55 0.59; O 92: 1.15 -0.10 -2.16; O 80: -2.26 0.95 -0.53; O 86: -0.64 2.13 -2.52; O 75: 0.24 -1.30 2.50; O 142: 2.64 0.57 1.51; O 164: -1.68 -0.80 -2.39; O 107: 2.16 2.82 -1.89; Zn 53: -1.63 -1.96 2.12; In 13: 1.68 -2.09 -2.02; O 85: 2.53 -2.22 -0.13; Ga 42: 0.70 3.38 -2.89; O 98: -2.28 3.79 -0.80; O 165: -2.86 -0.57 2.16; Zn 66: 0.36 3.44 2.97; O 145: 3.09 3.67 0.66; Zn 51: 3.64 -0.82 0.68; Ga 46: -3.31 0.08 -1.96; Ga 28: -3.76 0.40 0.81; Zn 69: 2.20 0.94 -3.36; Ga 47: -2.29 3.05 -2.47; O 110: -2.17 -3.21 0.64; In 11: -2.05 0.98 3.27", "about_this_form": ["In r²SCAN this form's highest filled level lies over the conduction edge or within 0.3 eV of it, so in a larger cell the band may take its electrons.", "Its H is bonded as at charge +1, and metals nearby trap the two further electrons. Except in Ga-rich films with no In, such forms nearly always lie over their site's form at +1 in HSE06, even with the Fermi level at the conduction edge."], "nuclei": [{"nucleus": "²H of atom 167", "is": "an H on metal", "neighbours_(and_how_many_O_each_metal_has)": "Zn at 1.66 Å (3 O), Ga at 1.71 Å (4 O); nearest O at 2.45 and 2.51 Å", "C_Q_MHz": {"r²SCAN": 0.09, "LAK": 0.093, "HSE06": 0.093}, "η": {"r²SCAN": 0.09, "LAK": 0.09, "HSE06": 0.1}}, {"nucleus": "¹⁷O of atom 92", "is": "the most changed O within 4 Å", "neighbours_(and_how_many_O_each_metal_has)": "Ga at 1.88 Å (4 O), Zn at 1.91 Å (5 O), In at 2.06 Å (5 O)", "from_the_defect_Å": 2.45, "in_the_perfect_film": "Ga at 1.95 Å (5 O), Zn at 2.03 Å (5 O), In at 2.12 Å (5 O), In at 2.37 Å (6 O)", "moved_from_there_Å": 0.25, "in_the_perfect_film_in_r²SCAN": {"C_Q_MHz": 2.89, "η": 0.16}, "C_Q_MHz": {"r²SCAN": 5.98, "LAK": 5.55, "HSE06": 6.22}, "η": {"r²SCAN": 0.18, "LAK": 0.18, "HSE06": 0.2}}, {"nucleus": "⁶⁷Zn of atom 50", "is": "the nearest metal to an H on metal", "neighbours": "O at 1.92, 1.99 and 2.06 Å; H at 1.66 Å; nearest metal Zn at 3.21 Å", "from_the_defect_Å": 1.66, "in_the_perfect_film": "O at 1.94, 1.98, 1.98 and 2.02 Å; nearest metal In at 2.97 Å", "moved_from_there_Å": 0.33, "in_the_perfect_film_in_r²SCAN": {"C_Q_MHz": 22.7, "η": 0.33}, "C_Q_MHz": {"r²SCAN": -13.9, "LAK": -14.0, "HSE06": -14.4}, "η": {"r²SCAN": 0.46, "LAK": 0.47, "HSE06": 0.46}}, {"nucleus": "¹¹⁵In of atom 12", "is": "a metal with a share of the trapped electrons", "neighbours": "O at 2.11 and 2.26 Å; nearest metal Ga at 2.91 Å", "from_the_defect_Å": 2.31, "in_the_perfect_film": "O at 2.05, 2.11, 2.16, 2.20, 2.23 and 2.37 Å; nearest metal Zn at 2.97 Å", "moved_from_there_Å": 2.3, "s_electrons_gained_in_r²SCAN": 0.36, "in_the_perfect_film_in_r²SCAN": {"C_Q_MHz": 245, "η": 0.26}, "C_Q_MHz": {"r²SCAN": -418, "LAK": -427, "HSE06": -433}, "η": {"r²SCAN": 0.94, "LAK": 0.88, "HSE06": 0.91}}], "other_atoms_within_4_Å": {"columns": "the atom (and its neighbours), its distance from the defect in Å, C_Q in MHz in the perfect film in r²SCAN, the same here in r²SCAN, LAK and HSE06, and η here in r²SCAN", "rows": ["Ga 40 (4 O and 1 H, was 5 O) 1.71 -18.8 -11.6 -11.5 -12.2 0.73", "O 104 (InZn3) 2.37 -1.98 0.71 -0.63 0.89 0.90", "Zn 55 (4 O, was 5 O) 2.38 14.9 -15.4 -15.6 -16.1 0.69", "O 80 (Ga3Zn) 2.51 4.28 4.83 4.60 4.93 0.35", "O 86 (Ga3) 2.76 5.46 5.42 5.07 5.62 0.42", "O 75 (InZn3) 2.82 3.31 2.54 2.36 2.69 0.37", "O 142 (InZn2, was In2Zn2) 2.94 1.27 5.13 4.65 5.40 0.17", "O 164 (Ga2Zn) 3.03 4.84 4.51 4.12 4.73 0.74", "O 107 (In2GaZn) 3.04 4.50 -3.76 -3.51 -3.95 0.39", "Zn 53 (4 O) 3.32 -30.4 29.2 29.6 29.7 0.91", "In 13 (5 O) 3.35 -127 -96 -94 -100 0.83", "O 85 (In2Zn) 3.37 4.98 5.07 4.65 5.33 0.40", "Ga 42 (4 O) 3.54 -24.4 -18.9 -18.8 -19.7 0.26", "O 98 (InGaZn) 3.62 5.69 5.32 4.89 5.53 0.64", "O 165 (InGaZn) 3.63 3.87 4.18 3.78 4.42 0.19", "Zn 66 (4 O) 3.67 21.9 19.5 19.9 19.4 0.14", "O 145 (In3) 3.74 4.48 5.15 4.73 5.40 0.25", "Zn 51 (4 O) 3.79 24.7 35.5 36.3 36.4 0.55", "Ga 46 (5 O) 3.85 7.7 8.5 8.8 8.5 0.22", "Ga 28 (5 O) 3.87 -12.0 14.8 15.0 15.1 0.91", "Zn 69 (5 O) 3.87 -26.6 -30.4 -30.9 -31.6 0.88", "Ga 47 (4 O) 3.93 11.9 -14.0 -14.1 -14.4 0.15", "O 110 (InGaZn) 3.93 4.00 -3.67 -3.44 -3.87 0.98", "In 11 (5 O) 3.98 139 137 133 143 0.62"]}, "run_times": ["r²SCAN ground state, with core levels and field gradients, in VASP, 2 runs (168 atoms): 550 to 681 s each on 16 vCPUs (AMD EPYC, Intel Xeon).", "LAK ground state, with core levels and field gradients, in VASP (168 atoms): 819 s on 16 vCPUs (Intel Xeon).", "HSE06 ground state, with core levels and field gradients, in VASP (168 atoms): 3,740 s on 16 vCPUs (AMD EPYC)."]}